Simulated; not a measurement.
{"material": "amorphous Zr₅₂Ti₂₁Pd₁₉W₈", "family": "amorphous metals", "design": {"base": "Zr", "second": "W", "second_percent": 8, "third": "Ti", "third_percent": 21, "fourth": "Pd", "fourth_percent": 19}, "nominal_atomic_percent": {"Pd": 19.0, "Ti": 21.0, "W": 8.0, "Zr": 52.0}, "method": "One cell of this glass, which learned potentials quenched from the melt and DFT then relaxed. One cell's values scatter about the glass's. So fast a quench leaves more disorder than a real glass has, and the composition may really crystallise or unmix. VASP then calculated the cells in r²SCAN at one k-point, without spin. A cell counts as relaxed if no force is over 0.15 eV/Å. For the moduli, our DFT code relaxed the atoms of this cell further, to a tolerance of 0.01 eV/Å, in r²SCAN at one k-point, at VASP's volume and with spin treated as in VASP. Atoms moved by up to 0.34 Å, so the moduli are of a slightly different structure from the other values'. Our DFT code then relaxed the atoms again under each of six strains, at ±1%. A cell gives no moduli if an atom then moves by over 0.15 Å. One k-point is coarse for a metal, so a finer mesh could move the moduli either way. The moduli are Voigt's averages, an upper bound. Neighbours are counted within the mean of their solid-angle shells, and their means are over the atoms. The mean bond length averages each kind of bond's median. The formation energy is from the elements' crystals and molecules, whose runs had their own cutoff and k-meshes, with no correction.", "check_against_measurements": {"summary": "Against measurements on amorphous metals, this method's mean error, and its root-mean-square error in a change, were: density 3% high and 9% (31 cases); Young's modulus 9% low and 17% (58 cases, and 2 with no value). Over amorphous materials of all sorts, they were 1% high and 2% for 50 bond lengths, and 1% high and 13% for 53 coordination numbers. No formation energy or thermal conductivity was compared. Magnetisations were compared almost only for alloys rich in Fe, Co and Ni. The spins start parallel, so a dilute alloy can keep a moment here and really be no ferromagnet, as Co₄₅Y₅₅ did, with 0.12 T. Moduli for which DFT relaxed the atoms under strain, as here, weren't compared with measurements. In those that were, a learned potential proposed how the atoms shift, which relaxes them less fully, and so gives stiffer values. So this record's method is probably further below measured moduli, on average, than that comparison shows.", "properties": {"density": {"bar": "missed, with an error in a change of 9%, against a bar of 5.5% and 80% for predicting no change", "least_change_taken_as_resolved": "10%"}, "Young's modulus": {"bar": "unchecked", "least_change_taken_as_resolved": "22%"}}}, "atoms_in_the_cell": {"Pd": 19, "Ti": 21, "W": 8, "Zr": 52}, "density_g_per_cm3": 7.773, "youngs_modulus_gpa": 58.486, "mean_coordination": 12.4, "mean_bond_length_angstrom": 3.052, "formation_energy_ev_per_atom": -0.131, "bulk_modulus_gpa": 117.31, "shear_modulus_gpa": 20.638, "failures": [], "structure_from_the_learned_potential": {"cubic_cell_side_angstrom": 12.562, "positions_angstrom": {"Pd": [[0.95, 7.023, 4.82], [4.778, 4.406, 8.033], [10.914, 11.084, 7.369], [8.073, 12.172, 12.422], [10.939, 2.72, 5.596], [4.896, 6.57, 4.004], [11.656, 5.573, 8.445], [3.71, 0.986, 2.023], [4.896, 6.483, 0.075], [11.29, 10.254, 10.321], [0.75, 2.244, 4.384], [4.987, 4.068, 10.98], [7.256, 4.282, 6.771], [8.001, 6.569, 5.46], [3.586, 3.592, 4.139], [8.141, 11.898, 6.936], [5.67, 9.969, 6.56], [7.688, 1.783, 8.274], [1.317, 11.297, 5.064]], "Ti": [[6.16, 12.083, 5.249], [6.907, 1.671, 10.877], [5.886, 1.527, 3.378], [8.629, 6.706, 8.387], [8.918, 7.517, 0.363], [10.753, 6.637, 6.08], [1.473, 8.909, 10.056], [12.007, 2.825, 8.759], [1.742, 1.764, 9.752], [2.675, 2.578, 6.971], [10.125, 0.973, 7.607], [11.149, 10.53, 2.541], [5.627, 11.843, 11.443], [9.74, 10.154, 0.05], [9.736, 2.185, 10.103], [6.966, 6.792, 10.926], [7.039, 9.357, 12.248], [3.019, 1.204, 4.595], [4.361, 1.933, 9.126], [0.887, 10.411, 7.796], [9.269, 4.612, 4.207]], "W": [[7.876, 3.272, 2.37], [0.334, 5.294, 0.941], [6.394, 1.604, 0.819], [9.044, 2.445, 0.095], [8.041, 9.455, 2.079], [7.428, 4.403, 12.386], [9.024, 8.494, 10.42], [1.196, 0.792, 12.406]], "Zr": [[1.672, 9.423, 2.736], [11.028, 0.292, 0.165], [3.893, 6.592, 9.799], [3.88, 11.111, 3.812], [3.254, 11.206, 0.635], [0.439, 4.339, 6.383], [5.886, 6.939, 7.162], [0.925, 12.462, 2.46], [12.075, 0.126, 9.811], [11.186, 0.058, 4.707], [6.517, 8.801, 4.305], [2.75, 11.736, 10.045], [5.898, 12.114, 8.601], [4.353, 9.178, 11.223], [12.232, 4.926, 3.647], [1.743, 2.948, 1.903], [4.656, 8.606, 1.895], [2.535, 6.043, 2.65], [1.363, 7.379, 7.555], [2.572, 4.621, 12.141], [6.252, 4.307, 4.416], [7.119, 6.28, 2.127], [8.815, 0.312, 2.378], [7.133, 4.282, 9.425], [12.164, 7.597, 2.203], [6.164, 11.393, 2.034], [9.781, 5.263, 10.749], [12.157, 3.112, 11.796], [2.183, 4.328, 8.988], [10.06, 5.116, 1.337], [8.334, 1.83, 5.037], [3.234, 8.629, 5.314], [8.86, 10.789, 4.448], [3.325, 5.478, 6.063], [4.996, 3.999, 1.529], [5.467, 2.034, 6.473], [8.783, 9.094, 6.883], [0.54, 0.825, 6.911], [9.543, 7.834, 3.564], [11.479, 7.803, 11.852], [2.115, 7.774, 0.148], [0.656, 6.122, 10.54], [9.689, 3.977, 7.554], [3.66, 9.374, 8.27], [8.841, 11.583, 9.817], [3.846, 1.644, 11.951], [11.927, 9.31, 5.257], [6.732, 9.221, 9.196], [0.373, 10.539, 12.533], [11.247, 8.31, 8.517], [11.0, 2.471, 2.449], [3.438, 12.239, 6.942]]}}, "structure_relaxed_by_dft": {"cubic_cell_side_angstrom": 12.545, "positions_angstrom": {"Pd": [[0.949, 7.073, 4.739], [4.718, 4.386, 7.795], [10.828, 11.102, 7.319], [8.305, 12.336, 12.262], [10.916, 2.695, 5.732], [4.843, 6.573, 3.848], [11.473, 5.728, 8.399], [3.652, 1.052, 2.03], [4.726, 6.309, 0.039], [11.443, 10.267, 10.234], [0.715, 2.434, 4.464], [4.83, 4.003, 10.842], [7.263, 4.291, 6.739], [7.917, 6.62, 5.452], [3.517, 3.461, 4.023], [8.195, 12.123, 6.897], [5.559, 9.938, 6.487], [7.633, 1.885, 8.321], [1.567, 11.153, 5.149]], "Ti": [[6.524, 11.864, 5.033], [6.948, 1.835, 10.799], [5.833, 1.403, 3.425], [8.518, 6.731, 8.404], [9.164, 7.655, 0.51], [10.587, 6.765, 6.099], [1.531, 8.782, 10.028], [11.95, 2.931, 8.956], [1.794, 1.915, 9.882], [2.677, 2.547, 6.871], [10.18, 1.017, 7.705], [11.053, 10.514, 2.509], [5.845, 11.929, 11.404], [9.832, 10.243, 12.493], [9.679, 2.074, 10.236], [6.987, 6.78, 11.335], [7.18, 9.434, 12.171], [2.78, 1.097, 4.595], [4.418, 1.885, 9.01], [0.772, 10.433, 7.832], [9.206, 4.643, 4.251]], "W": [[7.823, 3.262, 2.428], [0.254, 5.355, 0.898], [6.434, 1.547, 0.841], [9.1, 2.426, 0.249], [8.205, 9.446, 2.118], [7.332, 4.306, 12.357], [8.996, 8.479, 10.404], [1.305, 0.786, 12.364]], "Zr": [[1.903, 9.262, 2.705], [11.129, 0.282, 0.481], [3.956, 6.671, 9.824], [4.036, 11.127, 3.72], [3.326, 11.244, 0.652], [0.256, 4.466, 6.452], [5.741, 6.915, 7.033], [0.998, 12.251, 2.564], [12.039, 0.268, 10.0], [11.199, 0.063, 4.733], [6.499, 8.708, 4.226], [2.667, 11.766, 10.005], [5.918, 11.973, 8.61], [4.393, 9.318, 11.203], [12.116, 5.103, 3.65], [1.572, 2.892, 1.932], [4.806, 8.512, 1.697], [2.523, 5.979, 2.512], [1.309, 7.427, 7.473], [2.453, 4.427, 12.055], [6.119, 4.301, 4.437], [7.148, 6.223, 2.093], [8.769, 0.206, 2.525], [6.972, 4.506, 9.416], [12.119, 7.811, 2.014], [6.238, 11.332, 1.879], [9.698, 5.147, 10.734], [11.975, 3.045, 11.964], [2.229, 4.452, 8.748], [10.009, 5.098, 1.321], [8.321, 1.871, 5.028], [3.307, 8.653, 5.317], [9.134, 10.588, 4.629], [3.138, 5.447, 5.844], [4.931, 3.902, 1.495], [5.558, 1.889, 6.422], [8.423, 9.182, 7.025], [0.588, 0.82, 7.094], [9.596, 7.655, 3.576], [11.545, 7.735, 11.64], [2.152, 7.755, 0.039], [0.569, 5.907, 10.492], [9.62, 3.946, 7.675], [3.552, 9.384, 8.256], [8.839, 11.388, 9.712], [3.969, 1.565, 11.862], [12.04, 9.37, 5.137], [6.549, 8.888, 9.276], [0.447, 10.485, 12.505], [11.085, 8.405, 8.429], [10.809, 2.497, 2.704], [3.553, 12.214, 6.914]]}}, "run_times": ["tight r²SCAN relaxation in our DFT code, 6 runs (100 atoms): 96 to 155 s each on 16 vCPUs (AMD EPYC, Intel Xeon).", "r²SCAN relaxations in our DFT code at a strain of each sign, 19 runs (100 atoms): 78 to 351 s each on 16 vCPUs (AMD EPYC, Intel Xeon)."]}